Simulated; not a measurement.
{"series": "Ions by the loss of X from Si(OMe)2X2, in the gas", "what_changes": "the ligand X", "about": "These values are gathered from the members' own records, and the series may have further members that aren't given here. A pair of members is compared in the methods that have both. The methods disagree on it if two put it in opposite orders, each by more than any stated margin, and it's otherwise too close to tell if one is within that margin. Signs are counted likewise. A percentage is null where the mean size is within the margin. Agreement between methods doesn't show that they're right.", "quantities": [{"quantity": "the threshold at 0 K of dissociative attachment, with the electron on what is lost, in eV", "methods_and_checks": ["A threshold is the least energy that an electron has to bring for the parts at rest, with no barrier or resonance calculated, and a negative one means that the step gives out energy. Single points in PySCF, in a triple-zeta basis with diffuse functions (quadruple zeta for CCSD(T)), on ωB97X-D3(BJ) structures, with a shared spin–orbit shift and, unless the value is vertical, zero-point energy. A member may never have been made. Each ion has the lowest form that any start reached. Other isomers weren't searched for, and may lie lower. Thresholds of attachment aren't checked against measurements."], "members": [{"member": "e⁻ + SiH2(OMe)2 → SiH(OMe)2 + H⁻ (X = H)", "ωB97M-V": 3.29, "PBE0-D3(BJ)": 3.23, "r²SCAN-D4": 3.13, "B2GP-PLYP-D3(BJ)": 3.43, "CCSD(T)": 3.34}, {"member": "e⁻ + SiMe2(OMe)2 → SiMe(OMe)2 + CH3⁻ (X = Me)", "ωB97M-V": 4.11, "PBE0-D3(BJ)": 3.99, "r²SCAN-D4": 3.88, "B2GP-PLYP-D3(BJ)": 4.03, "CCSD(T)": 4.03}, {"member": "e⁻ + Si(OH)2(OMe)2 → Si(OH)(OMe)2 + OH⁻ (X = OH, hydroxo)", "ωB97M-V": 4.22, "PBE0-D3(BJ)": 4.06, "r²SCAN-D4": 4.0, "B2GP-PLYP-D3(BJ)": 4.09, "CCSD(T)": 4.16}], "agreement": {"margin": 0.05, "all methods": {"on_each_member's_sign": {"agree": 3, "disagree": 0}, "on_each_pair's_order": {"agree": 3, "disagree": 0}}, "PBE0-D3(BJ) against ωB97M-V": {"on_each_member's_sign": {"agree": 3, "disagree": 0}, "on_each_pair's_order": {"agree": 3, "disagree": 0}, "mean_difference": -0.113, "mean_absolute_difference_as_percent_of_the_mean_size": 2.9, "mean_absolute_difference_in_changes_between_members_as_percent_of_their_mean_size": 10.8}, "r²SCAN-D4 against ωB97M-V": {"on_each_member's_sign": {"agree": 3, "disagree": 0}, "on_each_pair's_order": {"agree": 3, "disagree": 0}, "mean_difference": -0.203, "mean_absolute_difference_as_percent_of_the_mean_size": 5.2, "mean_absolute_difference_in_changes_between_members_as_percent_of_their_mean_size": 7.5}, "B2GP-PLYP-D3(BJ) against ωB97M-V": {"on_each_member's_sign": {"agree": 3, "disagree": 0}, "on_each_pair's_order": {"agree": 3, "disagree": 0}, "mean_difference": -0.0233, "mean_absolute_difference_as_percent_of_the_mean_size": 3.0, "mean_absolute_difference_in_changes_between_members_as_percent_of_their_mean_size": 29.0}, "CCSD(T) against ωB97M-V": {"on_each_member's_sign": {"agree": 3, "disagree": 0}, "on_each_pair's_order": {"agree": 3, "disagree": 0}, "mean_difference": -0.03, "mean_absolute_difference_as_percent_of_the_mean_size": 1.6, "mean_absolute_difference_in_changes_between_members_as_percent_of_their_mean_size": 14.0}}}, {"quantity": "the threshold at 0 K of dissociative ionisation, in eV", "methods_and_checks": ["A threshold is the least energy that an electron has to bring for the parts at rest, with no barrier or resonance calculated, and a negative one means that the step gives out energy. Single points in PySCF, in a triple-zeta basis with diffuse functions (quadruple zeta for CCSD(T)), on ωB97X-D3(BJ) structures, with a shared spin–orbit shift and, unless the value is vertical, zero-point energy. A member may never have been made. Each ion has the lowest form that any start reached. Other isomers weren't searched for, and may lie lower. The check that follows covers only the members that are marked as within it. On 16 measured thresholds of dissociative ionisation (of halomethanes, three hydrides and three carbonyls), ωB97M-V is off by a mean of 0.25 eV (2.1%), which passes the limit of 3% that was set beforehand, as do its trends."], "members": [{"member": "e⁻ + SiH2(OMe)2 → SiH(OMe)2⁺ + H + 2 e⁻ (X = H)", "ωB97M-V": 10.29, "PBE0-D3(BJ)": 10.26, "r²SCAN-D4": 10.31, "B2GP-PLYP-D3(BJ)": 10.2, "CCSD(T)": 10.37}, {"member": "e⁻ + SiMe2(OMe)2 → SiMe(OMe)2⁺ + CH3 + 2 e⁻ (X = Me)", "ωB97M-V": 9.96, "PBE0-D3(BJ)": 9.92, "r²SCAN-D4": 9.8, "B2GP-PLYP-D3(BJ)": 9.84, "CCSD(T)": 10.0}, {"member": "e⁻ + Si(OH)2(OMe)2 → Si(OH)(OMe)2⁺ + OH + 2 e⁻ (X = OH, hydroxo)", "ωB97M-V": 12.07, "PBE0-D3(BJ)": 12.0, "r²SCAN-D4": 12.02, "B2GP-PLYP-D3(BJ)": 12.02, "CCSD(T)": 12.17}], "agreement": {"margin": 0.05, "all methods": {"on_each_member's_sign": {"agree": 3, "disagree": 0}, "on_each_pair's_order": {"agree": 3, "disagree": 0}}, "PBE0-D3(BJ) against ωB97M-V": {"on_each_member's_sign": {"agree": 3, "disagree": 0}, "on_each_pair's_order": {"agree": 3, "disagree": 0}, "mean_difference": -0.0467, "mean_absolute_difference_as_percent_of_the_mean_size": 0.4, "mean_absolute_difference_in_changes_between_members_as_percent_of_their_mean_size": 1.9}, "r²SCAN-D4 against ωB97M-V": {"on_each_member's_sign": {"agree": 3, "disagree": 0}, "on_each_pair's_order": {"agree": 3, "disagree": 0}, "mean_difference": -0.0633, "mean_absolute_difference_as_percent_of_the_mean_size": 0.7, "mean_absolute_difference_in_changes_between_members_as_percent_of_their_mean_size": 8.5}, "B2GP-PLYP-D3(BJ) against ωB97M-V": {"on_each_member's_sign": {"agree": 3, "disagree": 0}, "on_each_pair's_order": {"agree": 3, "disagree": 0}, "mean_difference": -0.0867, "mean_absolute_difference_as_percent_of_the_mean_size": 0.8, "mean_absolute_difference_in_changes_between_members_as_percent_of_their_mean_size": 3.3}, "CCSD(T) against ωB97M-V": {"on_each_member's_sign": {"agree": 3, "disagree": 0}, "on_each_pair's_order": {"agree": 3, "disagree": 0}, "mean_difference": 0.0733, "mean_absolute_difference_as_percent_of_the_mean_size": 0.7, "mean_absolute_difference_in_changes_between_members_as_percent_of_their_mean_size": 2.8}}}, {"quantity": "the threshold at 0 K of dissociative attachment, with the electron on what remains, in eV", "methods_and_checks": ["A threshold is the least energy that an electron has to bring for the parts at rest, with no barrier or resonance calculated, and a negative one means that the step gives out energy. Single points in PySCF, in a triple-zeta basis with diffuse functions (quadruple zeta for CCSD(T)), on ωB97X-D3(BJ) structures, with a shared spin–orbit shift and, unless the value is vertical, zero-point energy. A member may never have been made. Each ion has the lowest form that any start reached. Other isomers weren't searched for, and may lie lower. Thresholds of attachment aren't checked against measurements."], "members": [{"member": "e⁻ + SiH2(OMe)2 → SiH(OMe)2⁻ + H (X = H)", "ωB97M-V": 2.68, "PBE0-D3(BJ)": 2.64, "r²SCAN-D4": 2.71, "B2GP-PLYP-D3(BJ)": 2.79, "CCSD(T)": 2.76}, {"member": "e⁻ + SiMe2(OMe)2 → SiMe(OMe)2⁻ + CH3 (X = Me)", "ωB97M-V": 2.92, "PBE0-D3(BJ)": 2.91, "r²SCAN-D4": 2.79, "B2GP-PLYP-D3(BJ)": 2.95, "CCSD(T)": 2.91}, {"member": "e⁻ + Si(OH)2(OMe)2 → Si(OH)(OMe)2⁻ + OH (X = OH, hydroxo)", "ωB97M-V": 4.4, "PBE0-D3(BJ)": 4.35, "r²SCAN-D4": 4.42, "B2GP-PLYP-D3(BJ)": 4.53, "CCSD(T)": 4.51}], "agreement": {"margin": 0.05, "all methods": {"on_each_member's_sign": {"agree": 3, "disagree": 0}, "on_each_pair's_order": {"agree": 3, "disagree": 0}}, "PBE0-D3(BJ) against ωB97M-V": {"on_each_member's_sign": {"agree": 3, "disagree": 0}, "on_each_pair's_order": {"agree": 3, "disagree": 0}, "mean_difference": -0.0333, "mean_absolute_difference_as_percent_of_the_mean_size": 1.0, "mean_absolute_difference_in_changes_between_members_as_percent_of_their_mean_size": 2.3}, "r²SCAN-D4 against ωB97M-V": {"on_each_member's_sign": {"agree": 3, "disagree": 0}, "on_each_pair's_order": {"agree": 3, "disagree": 0}, "mean_difference": -0.0267, "mean_absolute_difference_as_percent_of_the_mean_size": 1.8, "mean_absolute_difference_in_changes_between_members_as_percent_of_their_mean_size": 9.3}, "B2GP-PLYP-D3(BJ) against ωB97M-V": {"on_each_member's_sign": {"agree": 3, "disagree": 0}, "on_each_pair's_order": {"agree": 3, "disagree": 0}, "mean_difference": 0.09, "mean_absolute_difference_as_percent_of_the_mean_size": 2.7, "mean_absolute_difference_in_changes_between_members_as_percent_of_their_mean_size": 5.8}, "CCSD(T) against ωB97M-V": {"on_each_member's_sign": {"agree": 3, "disagree": 0}, "on_each_pair's_order": {"agree": 3, "disagree": 0}, "mean_difference": 0.06, "mean_absolute_difference_as_percent_of_the_mean_size": 2.0, "mean_absolute_difference_in_changes_between_members_as_percent_of_their_mean_size": 7.0}}}]}